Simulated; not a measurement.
{"formula": "TiNi7", "space_group": "P-6m2", "property": "plasma frequency and Fermi velocity", "method": {"name": "r²SCAN", "program": "The DFT code and BoltzTraP2 26.3.1", "known_error": "In our tests on 28 metals, its plasma frequencies missed the measured ones by 13% in the median and were mostly too high, most of all in the magnets Fe and FeSn, at 1.7 and 2.6 times the measured."}, "notes": ["BoltzTraP2 interpolated the bands from 480 irreducible k-points. The sums over the Fermi surface are at 300 K, without spin–orbit coupling. The plasma frequency is Drude's, unscreened. All electrons are taken to have one mean free path λ, which isn't calculated. Correlations that make electrons heavier are left out.", "These are the figures of the magnetic order that is given, and can change much with that order.", "The remaining notes are on the crystal's structure and ground state.", "r²SCAN can give a metal moments that are too large, or that the real one lacks, and can choose the wrong order."], "structure": {"cell": {"a": 4.994, "c": 4.061}, "sites": [["Ti", "1a", 0, 0, 0], ["Ni", "1d", "1/3", "2/3", 0.5], ["Ni", "3j", 0.4985, 0.5015, 0], ["Ni", "3k", 0.8283, 0.1717, 0.5]], "relaxed_in": "r²SCAN", "starting_structure": "a calculated one from the Alexandria database"}, "values": {"plasma_frequency_eV": 3.34, "rms_fermi_velocity_1e5_m_per_s": 1.75, "resistivity_times_mean_free_path_1e-16_ohm_m2": 9.78, "lowest_plasma_frequency_eV": 3.17, "highest_plasma_frequency_eV": 3.65, "resistivity_times_mean_free_path_along_best_axis_1e-16_ohm_m2": 8.16, "resistivity_times_mean_free_path_along_worst_axis_1e-16_ohm_m2": 10.9, "spin_polarisation_of_current_percent": 3}, "ground_state": {"method": "r²SCAN", "program": "dft", "energy_above_hull_meV_per_atom": 87, "magnetic_order": "ferromagnetic"}, "notes_on_the_results": {"notes": ["The plasma frequency is 3.17 eV in the ab plane and 3.65 along c, with a root mean square of 3.34.", "The resistivity times λ is 10.9 × 10⁻¹⁶ Ω m² in the ab plane and 8.16 along c, with a harmonic mean of 9.78.", "The mean plasma frequency is 2.39 eV for the majority spin and 2.32 eV for the minority spin, which add in squares. In these sums the two spins have 0.17 and 1.36 states per eV and atom, with root-mean-square velocities of 3.79 and 1.29 × 10⁵ m/s. With one relaxation time, the current's spin polarisation is 3%, in favour of the majority spin."]}, "run_times": {"this_property": ["r²SCAN single point with band energies, 5 runs (8 atoms, 1,200 k-points, spin-polarised): from 19 s (bands at 98 k-points) to 36 s (bands at 320 k-points) on 16 vCPUs (AMD EPYC), summing to 2.4 min.", "BoltzTraP2, band interpolation and Boltzmann transport, 3 runs (8 atoms, 19 bands): from 8 s (98 irreducible k-points) to 11 s (480 irreducible k-points) on 4 vCPUs (Intel Xeon), summing to 28 s.", "Together these used 40 vCPU-minutes."]}}